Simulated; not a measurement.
{"formula": "RbNaAl2Cl8", "space_group": "R-3", "property": "refractive index and optical absorption", "method": {"name": "r²SCAN+rVV10 by independent particles, moved to HSE06's gap, without excitons, local fields, phonons or spin–orbit coupling", "program": "dft", "known_error": "In our tests on 54 crystals with direct gaps over 1.2 eV, it missed the refractive index measured below the gap by 3% on average, while Abbe numbers were about a quarter too high, and absorption near the edge was often only half the measured."}, "notes": ["The onsets rest on HSE06's gap, which is too narrow in such halides, and leave out excitons, which lower a real edge and so take back part of that error. In our tests on five, that gap lay from 1.5 eV under the measured edge of absorption to 0.3 above it.", "The remaining notes are on the crystal's structure and ground state.", "The gap of a halide in r²SCAN+rVV10 is typically 25 to 35% too narrow, by our tests."], "structure": {"cell": {"a": 6.362, "c": 27.141}, "sites": [["Rb", "3a", 0, 0, 0], ["Na", "3b", 0, 0, 0.5], ["Al", "6c", 0, 0, 0.2516], ["Cl", "6c", 0, 0, 0.3305], ["Cl", "18f", 0.0023, 0.3573, 0.4397]], "relaxed_in": "r²SCAN+rVV10", "starting_structure": "a calculated one from the Alexandria database"}, "values": {"refractive_index_at_long_wavelengths": 1.63, "electronic_permittivity": 2.66, "refractive_index_at_589_nm": 1.65, "birefringence_at_long_wavelengths": 0.005, "birefringence_at_589_nm": 0.005, "abbe_number": 52, "onset_of_direct_absorption_at_1_per_μm_eV": 7.12, "onset_above_band_gap_eV": 0.19, "onset_of_direct_absorption_at_10_per_μm_eV": 7.83, "direct_absorption_at_589_nm_per_μm": 0, "efficiency_of_an_ideal_solar_cell_0.5_μm_thick_by_direct_absorption_percent": 0.0}, "ground_state": {"method": "r²SCAN+rVV10", "program": "dft", "energy_above_hull_meV_per_atom": 0, "magnetic_order": "none"}, "notes_on_the_results": {"notes": ["Every transition is moved up by 0.74 eV, which makes the least direct gap 6.94 eV, as in HSE06. The band gap in HSE06 is 6.92 eV, and without phonons nothing is absorbed between the two.", "The transition across r²SCAN+rVV10's least direct gap, at Γ, is allowed: its Kane energy 2|p|²/m is 1.30 eV, as a mean over polarisations (1.9 across c and 0.00 along c). That is summed over the 2 transitions within about 0.03 eV of the lowest.", "The polarisations' onsets lie close together: their spread, from where one reaches 1 per μm to where all do, is 0.07 eV.", "Up to 14 eV, the mean ε₂, smoothed by 0.1 eV, has peaks of 4.3 at 9.3 eV and 4.9 at 10.7 eV."]}, "run_times": {"this_property": ["HSE06 single point with band energies (12 atoms, 25 k-points, bands at 4 k-points): 12 s on 16 vCPUs (Intel Xeon).", "r²SCAN+rVV10 single point with independent-particle optics (12 atoms, 49 k-points, 102 bands, k·p interpolation between the k-points): 36 s on 4 vCPUs (Intel Xeon).", "r²SCAN+rVV10 single point with independent-particle optics (12 atoms, 49 k-points, 1 k-point for the optics, 37 empty bands): 23 s on 4 vCPUs (Intel Xeon).", "Together these used 7.1 vCPU-minutes."]}}